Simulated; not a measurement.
{"formula": "EuMnOTe2", "space_group": "C2/m", "property": "Mössbauer parameters", "of": {"nucleus": "151Eu"}, "method": {"name": "r²SCAN", "program": "dft", "known_error": "In our tests its isomer shifts missed 26 measured ones by 1.3 mm/s on average, of a range of 14."}, "notes": ["The parameters are for atoms at rest. Velocities are for the γ ray of 21.54 keV. The coupling is eQVzz, for the ground level's tabulated quadrupole moment Q of +903 mb (Stone, IAEA, INDC(NDS)-0833, 2021).", "The isomer shift is against EuF₃, from the density at the nucleus by a straight line that is fitted to the measured shifts of 26 sites. It spreads the shifts of Eu(II) about half as widely again as they are measured. For Eu(III) it has held only in oxides and a fluoride. Beside Cl and Br, r²SCAN left that ion partly divalent, and its shift 4 mm/s too low. We haven't compared this nucleus's calculated couplings with measured ones.", "Spin–orbit coupling is left out, which can move the gradients at and beside Eu and Te. In our tests it moved some heavy elements' by next to nothing, and Bi's in Bi₂Se₃ by over half.", "The gradients are those of the magnetic state, whose order, uneven filling of the orbitals or slight distortion can give a site a gradient or an asymmetry that the structure's symmetry forbids.", "In a metal, Eu that is really trivalent or of intermediate valence can come out too nearly divalent, with a shift that is several mm/s too low.", "The remaining notes are on the crystal's structure and ground state.", "r²SCAN puts Eu's filled 4f levels too high, which narrows the gap of a compound of divalent Eu or closes it, and its volume can be 5% too small.", "r²SCAN can give a metal moments that are too large, or that the real one lacks, and can choose the wrong order."], "caution": "The crystal's structure or ground state is in some doubt; see the notes after the results.", "values": {"sites": {"Eu": {"isomer_shift_mm_per_s": -7.5, "quadrupole_coupling_mm_per_s": null}}}, "structure": {"cell": {"a": 11.996, "b": 4.043, "c": 9.266, "beta": 91.83}, "sites": [["Eu", "4i", 0.2186, 0, 0.3403], ["Mn", "2a", 0, 0, 0], ["Mn", "2d", 0, 0.5, 0.5], ["O", "4i", 0.3445, 0, 0.5475], ["Te", "4i", 0.0553, 0, 0.707], ["Te", "4i", 0.3543, 0, 0.9569]], "relaxed_in": "r²SCAN", "starting_structure": "a guess, made by putting other elements into another crystal's structure, and relaxing or resizing it with learned potentials"}, "ground_state": {"method": "r²SCAN", "program": "dft", "energy_above_hull_meV_per_atom": 11, "magnetic_order": "ferromagnetic"}, "notes_on_the_results": {"notes": ["At Eu the calculation gives a quadrupole coupling eQVzz of +14.50 mm/s, from Vzz = +11.5 at 58° to its shortest bond (to O) and η = 0.73, with Vzz in 10²¹ V/m².", "No quadrupole coupling is given as a value, since the f shell isn't half full, and this calculation can't be relied on for which of its orbitals are filled.", "No hyperfine field is given, since in our tests at Eu and Gd its contact part was 3 to 8 times the whole measured field.", "The remaining notes are on the crystal's structure and ground state.", "Spin–orbit coupling takes the ground state's density of states at the Fermi level from 0.87 to 1.09 per eV per atom. So large a change may come from a sharp peak, and is then unreliable."]}, "run_times": {"this_property": ["r²SCAN single point with electric field gradients, 2 runs (10 atoms, spin-polarised): 4.4 min (864 k-points) and 8.9 min (1,764 k-points) on 16 vCPUs (Intel Xeon)."]}}